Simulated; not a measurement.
{"molecule": "SiH3(CH2tBu)", "what": "The cross section and rate for the ionisation of (neopentyl)silane by electrons, with its polarisability, in the gas", "formula": "C5H14Si", "ligands": {"CH2tBu": "neopentyl"}, "about": "Each species is calculated as one molecule in vacuum, in its lowest form found. Molecules are chosen to fill series, and some have never been made.", "series": ["The ions of Si(CH2tBu)X3, in the gas", "The ions of SiH3X, in the gas"], "method": {"structure": "The lowest form found of the neutral, a singlet, from starts that the learned potential OrbMol-v2 proposed. It was relaxed in ωB97X-D3(BJ), in PySCF.", "cross_section": "The binary-encounter-Bethe (BEB) model of Kim and Rudd (Phys. Rev. A 50, 3954), a formula with no fitted constant, on the binding and kinetic energies of Hartree–Fock orbitals from PySCF 2.15.1. Those are in def2-TZVP. The level with the largest share (98%) of the orbital that ωB97X-D3(BJ)'s ion lacks is moved to ωB97M-V's vertical ionisation energy, as is any that lies above that, and the others keep Hartree–Fock's energies, which are often too deep. The rates depend strongly on those levels, so they're rougher than the peak. It's the total over all the ions that a collision gives, but leaves out excitation followed by autoionisation. Orbitals of like energies are listed together. Atoms beyond Ne have that basis uncontracted, and SBKJC core potentials, after Huo and Kim (Chem. Phys. Lett. 319, 576). Ionisation from those cores is left out.", "on_G₀W₀'s_levels": "The same sum, on ωB97X-D3(BJ)'s orbitals in that basis, with their binding energies from PySCF's G₀W₀ (density-fitted, by analytic continuation), and with no level moved. Each estimates a band of the photoelectron spectrum, without spin–orbit coupling, though beyond about 20 eV a real band often breaks up into satellites. Levels that DFT puts deeper than 40 eV only keep DFT's energies, and are marked so. A level's make-up is Löwdin's, in the free atoms' orbitals.", "dipole_and_polarisability": "ωB97M-V without its VV10 term, in PySCF, with all electrons in x2c-TZVPPall and diffuse functions. The polarisability is the electronic part alone, from the dipole in small static fields."}, "checks_against_measurements": ["On 13 measured peak cross sections of main-group molecules (etchants, CO2 and halides of Si, Ga, Ge and Sn), BEB on Hartree–Fock's levels is off by a mean of 1.54 Å² (20.6%), and it misses the limits that were set beforehand (20% in values, 50% in their differences, and 85% of those with the right sign). Its mean signed error is -9.8%, and its largest is 3.71 Å². Its differences between related molecules are 38% off, and 10 of the 11 that are clearly not zero have the right sign. On those 13, BEB on G₀W₀'s levels is off by 22.7%, and misses the limits too. On 7 more (alcohols, oxides of nitrogen and C2H2), which are too few to judge, the two are off by 12.5% and 20.6%, or 16.1% and 19.5% with a rough value for SiMe4.", "The rates, and the cross sections away from the peak, aren't checked.", "On 240 measured photoelectron bands up to 20 eV, of 50 small closed-shell molecules with no metal (matched in order), G₀W₀ is off by a mean of 0.24 eV (1.6%) and at most 1.0 eV, which passes the limit of 3% that was set beforehand. On 58 measured first bands of closed shells, many with heavy atoms, G₀W₀ is off by a mean of 0.15 eV (1.3%) and at most 0.5 eV, which passes the limit of 3% that was set beforehand. Radicals' aren't checked.", "On 16 measured polarisabilities (of hydrides, halides, three metallocenes and OsO4), ωB97M-V is off by a mean of 0.31 Å³ (3.6%), which passes the limit of 6% that was set beforehand, as do its trends. It had no case like this one, so this counts as unchecked."], "vertical_ionisation_energy_eV": {"ωB97M-V": 10.42, "PBE0-D3(BJ)": 10.16, "r²SCAN-D4": 9.99, "B2GP-PLYP-D3(BJ)": 10.39, "CCSD(T)": 10.56}, "Hartree–Fock_orbitals_[binding_eV,kinetic_eV,electrons]": [[11.4, 30.6, 2, "moved to the ionisation energy"], [12.3, 28.8, 4], [12.8, 22.9, 2], [13.1, 21.1, 2], [13.2, 29.8, 2], [14.0, 27.8, 4], [14.8, 26.0, 2], [15.3, 24.1, 2], [16.2, 25.2, 2], [16.8, 24.7, 4], [18.7, 17.4, 2], [20.2, 29.6, 2], [25.3, 33.9, 6], [30.1, 34.2, 2], [305.3, 435.9, 10]], "BEB_cross_section_Å²": {"12 eV": 0.196, "15 eV": 1.66, "20 eV": 5.61, "30 eV": 11.6, "50 eV": 16.3, "70 eV": 17.3, "100 eV": 16.7, "200 eV": 13.0, "500 eV": 7.53, "1000 eV": 4.53}, "its_peak": {"eV": 72, "Å²": 17.3}, "BEB_rate_coefficient_for_Maxwellian_electrons_m³_per_s": {"kT = 2 eV": {"value": 2.4e-16, "with_the_methods'_highest_and_lowest_ionisation_energies": [2.3e-16, 2.7e-16]}, "kT = 3 eV": {"value": 2.5e-15, "with_the_methods'_highest_and_lowest_ionisation_energies": [2.4e-15, 2.6e-15]}, "kT = 5 eV": {"value": 1.9e-14, "with_the_methods'_highest_and_lowest_ionisation_energies": [1.9e-14, 2e-14]}, "kT = 10 eV": {"value": 1.1e-13, "with_the_methods'_highest_and_lowest_ionisation_energies": [1.1e-13, 1.1e-13]}}, "on_G₀W₀'s_levels": {"G₀W₀_levels_[binding_eV,kinetic_eV,electrons,make-up]": [[10.8, 31.3, 2, "64% C 2p"], [11.6, 29.7, 4, "52% C 2p, 36% H 1s"], [12.2, 23.2, 2, "46% H 1s, 30% C 2p"], [12.4, 30.4, 2, "63% C 2p, 31% H 1s"], [12.5, 21.2, 2, "45% H 1s, 26% Si 3p"], [13.2, 28.4, 4, "56% C 2p, 42% H 1s"], [13.9, 26.4, 2, "60% C 2p, 34% H 1s"], [14.4, 24.3, 2, "57% C 2p, 35% H 1s"], [15.1, 25.8, 2, "62% C 2p, 29% H 1s"], [15.6, 25.2, 4, "66% C 2p, 26% H 1s"], [17.3, 21.6, 2, "37% H 1s, 26% C 2p"], [18.3, 26.7, 2, "32% C 2p, 31% H 1s"], [22.3, 34.5, 6, "47% C 2s, 31% H 1s"], [25.9, 34.8, 2, "66% C 2s"], [279.4, 435.5, 10, "99% C 1s", "DFT's"]], "BEB_cross_section_Å²": {"12 eV": 0.219, "15 eV": 2.25, "20 eV": 6.84, "30 eV": 13.4, "50 eV": 18.3, "70 eV": 19.1, "100 eV": 18.3, "200 eV": 14.2, "500 eV": 8.14, "1000 eV": 4.89}, "its_peak": {"eV": 70, "Å²": 19.1}, "BEB_rate_coefficient_for_Maxwellian_electrons_m³_per_s": {"kT = 2 eV": 3.1e-16, "kT = 3 eV": 3.1e-15, "kT = 5 eV": 2.3e-14, "kT = 10 eV": 1.3e-13}, "agreement": "Its first level, at 10.77 eV, is 3% above ωB97M-V's vertical ionisation energy. Its peak is 11% above that on Hartree–Fock's levels, and its rate at kT = 3 eV is 26% above theirs."}, "in_ωB97M-V": {"dipole_moment_D": 0.93, "mean_polarisability_Å³": 13.6}, "atoms_in_ωB97X-D3(BJ)_Å": "Si 0.000 0.000 0.000; H 0.130 -1.475 0.159; H -0.310 0.278 -1.428; H -1.160 0.448 0.817; C 1.327 2.940 -0.783; C 1.698 2.342 0.583; C 0.751 2.896 1.658; C 3.139 2.746 0.932; C 1.613 0.799 0.537; H 1.960 2.524 -1.584; H 0.276 2.733 -1.044; H 1.460 4.034 -0.779; H 0.988 2.474 2.649; H 0.840 3.992 1.727; H -0.301 2.658 1.434; H 3.441 2.325 1.905; H 3.848 2.380 0.171; H 3.241 3.842 0.991; H 2.391 0.411 -0.146; H 1.863 0.390 1.532", "run_times": ["ωB97X-D3(BJ) relaxations of a neutral species, with its vibrations, and its single points in four functionals and with spin–orbit coupling, and its ions at that structure, its Hartree–Fock orbitals and its dipole in small fields, in PySCF (20 atoms): 472 s on 8 vCPUs (AMD EPYC).", "ωB97X-D3(BJ) single points of a neutral and its cation, with the neutral's Hartree–Fock orbitals and G0W0 levels, in PySCF (20 atoms): 115 s on 4 vCPUs (Intel Xeon)."]}